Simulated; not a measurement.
{"formula": "AcNpN2I", "space_group": "P2_1/m", "property": "effective masses", "method": {"name": "r²SCAN+rVV10 without spin–orbit coupling or phonons, as the bare bands' conductivity masses, averaged over each edge's carriers at 300 K", "program": "The DFT code and BoltzTraP2 26.3.1"}, "notes": ["A carrier's mass is the harmonic mean over directions.", "The distance to the next band is the least at one k-point, among the states within 0.1 eV of the edge.", "The moments are held in their order, which a real crystal may have lost at 300 K. Another order, even of nearly the same energy, can halve or double a heavy mass.", "Values are capped at 50 mₑ. A heavier mass is only rough, and the interpolation's noise can make it far too light.", "In reality an actinide's 5f bands are much changed by spin–orbit coupling and by correlation, which are left out, so the figures for any edge that is made of them are only a rough guide.", "The remaining notes are on the crystal's structure and ground state.", "A partly filled 5f shell has several states in r²SCAN, and a calculation can end in one that is up to 0.1 eV per atom above the lowest, with another gap and another ranking of the magnetic orders.", "The ground state's moments on neptunium are the spins alone, without the orbital moments that spin–orbit coupling brings. The real moments on neptunium, and their order, may be quite different, or they may vanish.", "r²SCAN puts the filled 5f levels of neptunium too high and the empty ones too low, so the real gap may be much wider than r²SCAN's, as it was by 1.5 to 2 eV in our tests of three dioxides.", "With spin–orbit coupling a gap in r²SCAN+rVV10 is usually too narrow, so it needn't be nearer the real one than the gap without.", "r²SCAN+rVV10 can choose the wrong magnetic order, or give one to a crystal that really has none."], "caution": "Some of these results are doubtful; see the notes after them.", "values": {"electron_mass_mₑ": 11, "electron_masses_by_direction_mₑ": {"along c": 7.0, "along b": 8.0, "normal to the bc plane": "over 50"}, "electron_density_of_states_mass_mₑ": 9.2, "effective_density_of_conduction_states_at_300_K_per_cm3": 7e+20, "distance_to_the_next_conduction_band_of_its_spin_eV": 0.21, "hole_mass_mₑ": 4.8, "hole_masses_by_direction_mₑ": {"along b": 1.8, "along c": 16, "normal to the bc plane": "over 50"}, "hole_density_of_states_mass_mₑ": 8.1, "effective_density_of_valence_states_at_300_K_per_cm3": 5.7e+20, "distance_to_the_next_valence_band_of_its_spin_eV": 0.0}, "structure": {"cell": {"a": 7.577, "b": 4.225, "c": 8.218, "beta": 106.36}, "sites": [["Ac", "2e", 0.1735, 0.25, 0.4237], ["Np", "2e", 0.1291, 0.25, 0.9072], ["N", "2e", 0.9906, 0.25, 0.1076], ["N", "2e", 0.9993, 0.25, 0.642], ["I", "2e", 0.5444, 0.25, 0.2341]], "relaxed_in": "r²SCAN+rVV10", "starting_structure": "a calculated one from the Alexandria database"}, "ground_state": {"method": "r²SCAN+rVV10", "program": "dft", "energy_above_hull_meV_per_atom": 3, "magnetic_order": "antiferromagnetic"}, "notes_on_the_results": {"notes": ["Electrons: 6.96 mₑ along c, 8.00 along b and 190 normal to the bc plane, with a harmonic mean of 11.0. Their density-of-states mass, with all bands and valleys, is 9.21 mₑ. At the edge's own wavevector, the next band of its spin lies 0.39 eV higher. Among the states within 0.1 eV of the edge, that vertical distance falls to about 0.21 eV.", "Holes: 1.81 mₑ along b, 15.7 along c and over 440 normal to the bc plane, with a harmonic mean of 4.85. Their density-of-states mass, with all bands and valleys, is 8.05 mₑ. At the edge's own wavevector, the next band of its spin lies 0.16 eV lower. Among the states within 0.1 eV of the edge, that vertical distance falls to zero.", "The gap of these bands, 0.45 eV, is well under HSE06's, 2.26, so their edges may be other states than the real ones, or have other shapes.", "The magnetic cell is twice as large as the crystal's primitive cell. That folds the bands, so the next band can be the same one, brought from another wavevector."], "on_the_method": {"known_error": "We have no test on magnets or on bands as narrow as its electrons' and holes', whose masses depend strongly on the functional, and whose real carriers often hop as small polarons."}}, "run_times": {"this_property": ["r²SCAN+rVV10 single point with band energies, 7 runs (20 atoms, 96 k-points, spin-polarised): from 3.3 min (bands at 2 k-points) to 9.8 min (bands at 320 k-points) on 16 vCPUs (Intel Xeon), summing to 42 min.", "BoltzTraP2, band interpolation and Boltzmann transport (20 atoms, 8 bands, 505 irreducible k-points): 17 s on 4 vCPUs (Intel Xeon).", "Together these used 11 vCPU-hours."]}}